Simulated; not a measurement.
{"property": "adsorption energy", "adsorbate": "O2", "adsorbate_name": "oxygen", "adsorbate_formula": "O2", "surface": "a free monolayer of h-BN", "series": ["Adsorption of light diatomic gases on a free monolayer of h-BN, changing the molecule", "Adsorption of oxidants on a free monolayer of h-BN, changing the oxidant", "Adsorption of O2 on layered materials, changing the material"], "definition": "The energy of the slab with one adsorbate, less those of the relaxed clean slab and the free adsorbate, so that a negative one means binding. It has no zero-point, thermal or spin–orbit term.", "method": "Plane-wave PAW DFT, with a dipole correction and Gaussian smearing of 0.01 eV, extrapolated to none. r²SCAN+rVV10 relaxed the slabs at a cutoff of 570 eV with the Γ point. rev-vdW-DF2, RPBE-D3, HSE06-D3 and ωB97M-V are self-consistent single points on those structures, at 510 eV (570 for ωB97M-V). D3 is the dftd3 library's, with zero damping for RPBE and Becke–Johnson damping for HSE06. The free adsorbate is in a box, at Γ. The DFT code's cutoffs are the middle of a smooth edge, and its single points have its search for lower electronic states. Its runs with the adsorbate are spin-polarised, with a free moment.", "slab": "The sheet has the bulk crystal's lattice, and one atom is held so that it can't drift. Its cell has 25 B and 25 N, and one adsorbate on one side, which is 0.74 per nm².", "search": "The learned potential PET-MAD with D3 proposed poses from 80 starts and 24 further moves. DFT took a few steps in 19 trials, starting with 0 or 2 unpaired electrons, and went on to relax 4. The search was for the whole molecule, and didn't look for its reactions, whose products may lie much lower. Starts were put in contact, so a barrier may lie between the gas and a structure here.", "known_errors": "Against 9 measured energies of hydrocarbons, N₂ and CO on graphite or graphene, r²SCAN+rVV10 passed our check. It missed them by 0.01 eV on average (3% of their mean), and changes between like cases by 0.02 eV (7%). The other methods' errors in the energies were 6% in rev-vdW-DF2 and 6% in RPBE-D3. None of those adsorbates was a radical or a reactive fragment, so this case counts as unchecked. In 76 adsorptions of molecules on silicon and, less often, its oxide and nitride, mostly weak ones, the mean differences from our values corrected to CCSD(T) were 8% (0.05 eV) for r²SCAN+rVV10, 10% for rev-vdW-DF2, 12% for ωB97M-V, 15% for RPBE-D3 and 17% for HSE06-D3. In 70 random cases, two searches that were at least as thorough as this one differed by over 0.05 eV in five (by up to 1.2 eV, or about 50%), and in a sixth only one of them found a minimum with the molecule whole. So a lower structure is missed in a few per cent or more. In 25 cases, 1.3 to 2 times the area moved the energy by 0.02 eV on average (1%), and 0.19 at most. In 27 cases on nine crystalline faces, a slab half as thick again moved it by 0.01 eV on average (1%) and 0.08 at most, but on rutile TiO₂(110) the thickness moved it by up to 0.3 eV (12%).", "adsorption_energy_eV": {"r²SCAN+rVV10": -0.12, "rev-vdW-DF2": -0.1, "RPBE-D3": -0.09, "HSE06-D3": -0.09, "ωB97M-V": -0.11}, "agreement": "The 5 functionals agree on the sign. They span 0.03 eV, or 25% of r²SCAN+rVV10's value.", "in_r²SCAN+rVV10": {"geometry": {"about": "A bond here is a distance within 0.4 Å of the sum of two covalent radii, or 0.3 Å with H.", "binding": "No atom of it is within bonding distance of the surface, and it has no ordinary hydrogen bond.", "pair_that_comes_nearest_to_a_bond_ang": {"adsorbate O to surface B": 3.11}, "height_of_its_lowest_O_over_the_outermost_B_and_N_ang": 3.07, "its_most_changed_bonds_free_and_adsorbed_ang": {"O–O": [[1.205, 1.206]]}, "largest_move_in_the_slab_but_for_H_ang": {"N": 0.04}, "shortest_distance_to_its_periodic_images_ang": 11.46}, "parts_of_the_energy_eV": {"straining_the_slab": 0.0, "straining_the_adsorbate": 0.0, "joining_the_two_in_those_shapes": -0.12}, "rVV10's_term_within_the_whole_eV": -0.07, "bader_charges_e": {"net_on_the_adsorbate's_atoms": -0.01}, "dipole_of_the_free_adsorbate_debye": 0.0, "shift_of_the_vacuum_level_on_adsorption_eV": 0.0, "moments_muB": {"free_adsorbate": 2.0, "clean_slab": 0.0, "slab_with_the_adsorbate": 2.0, "of_which_on_the_adsorbate_by_hirshfeld": 1.98}, "vibrations": {"about": "Harmonic and unscaled. The slab is fixed. Modes against the surface are rough, and those under 100 cm⁻¹ aren't listed.", "free_per_cm": [1627], "adsorbed_per_cm": [1619], "change_of_zero_point_energy_on_adsorption_eV": 0.01}, "structure": {"about": "In Å, from the slab's nearest atom, with z along the outward normal.", "cell_ang": [[12.503, 0.0, 0.0], [-6.251, 10.828, 0.0], [0.0, 0.0, 17.0]], "adsorbate": ["O -1.34 0.84 3.08", "O -0.32 0.22 3.09"], "nearest_atoms_of_the_slab": ["B 0.00 0.00 0.00", "N 0.00 1.44 0.00", "N -2.50 1.44 0.00", "B -1.25 2.17 0.00", "N -1.25 -0.72 0.00", "B -2.50 0.00 0.00", "N 1.25 -0.72 0.01", "B 1.25 2.17 0.01", "B -1.25 -2.17 0.01", "B -3.75 2.17 0.01"]}}, "orbital_levels_from_the_vacuum_eV": {"about": "A thin slab's edges differ from a thick crystal's, and may be those of either face. An empty level within 1.2 eV of the vacuum is left out.", "r²SCAN+rVV10": {"clean_slab_over_the_whole_zone": {"highest_filled": -6.03}, "free_adsorbate": {"highest_filled": -7.38, "lowest_empty": -3.94}, "clean_slab_on_the_mesh": {"highest_filled": -6.44}, "with_the_adsorbate_on_the_mesh": {"highest_filled": -6.43, "lowest_empty": -4.03, "shares_of_those_on_the_adsorbate": [0.01, 0.98]}}, "HSE06": {"clean_slab_over_the_whole_zone": {"highest_filled": -6.57}, "free_adsorbate": {"highest_filled": -8.58, "lowest_empty": -3.29}, "clean_slab_on_the_mesh": {"highest_filled": -7.0}, "with_the_adsorbate_on_the_mesh": {"highest_filled": -7.0, "lowest_empty": -3.34, "shares_of_those_on_the_adsorbate": [0.0, 0.98]}}}, "runs_below": "They are those on the slab with its adsorbate, and any that ran out of memory. The references' had like inputs, and are left out with their warnings. The first steps were stopped after six on purpose, which the DFT code can call a failure.", "run_times": ["search for poses with the learned potential PET-MAD-S 1.6.0 and D3 (52 atoms): 288 s on 16 vCPUs (Intel Xeon).", "r²SCAN+rVV10 first steps from several poses in the DFT code, 5 runs (52 atoms): 123 to 307 s each on 8 vCPUs (AMD EPYC).", "r²SCAN+rVV10 relaxation, 4 runs (52 atoms): 22 to 209 s each on 8 vCPUs (AMD EPYC).", "r²SCAN+rVV10 forces at displaced structures, for vibrations, in the DFT code (52 atoms): 276 s on 8 vCPUs (AMD EPYC).", "r²SCAN+rVV10 single point (52 atoms): 158 s on 8 vCPUs (AMD EPYC).", "rev-vdW-DF2 and RPBE single points (52 atoms): 126 s on 8 vCPUs (AMD EPYC).", "HSE06 single point (52 atoms): 15 s on one H200.", "ωB97M-V single point (52 atoms): 32 s on one H200."]}